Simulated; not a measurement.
{"film": "amorphous In–Ga oxide (In:Ga = 3:1)", "defect": "a proton", "series": "Protons in whole cells of amorphous In–Ga–Zn oxides, from film to film", "method": "Plane-wave PAW DFT in our DFT code, at the one k-point (¼, ¼, ¼) and at the film's own fixed lattice. r²SCAN found the structures, with the middle of a smooth cutoff at 330 eV in the searches and then at 540 eV. HSE06, DD-PBE0 and HISS are single points at those structures, at 510 eV. DD-PBE0 has 1/ε∞ = 0.255 of exact exchange, by the film's calculated ε∞, and HISS is a double range-separated hybrid. An even number of electrons was relaxed without spin, and then tested for a lower magnetic state in r²SCAN, but not in the hybrids. \"HSE06, relaxed\" has each structure converged again in HSE06. The search alone was at the k-point (½, ½, ½). A site is named by the metals about its O in the perfect film. The proton was relaxed from three starts on every O, and from more on the lower ones, with no anneal of the film. The hydride was relaxed in holes throughout the cell, and again about the lowest. A minimum or a hop wasn't kept if its atoms that move over 0.5 Å are 20 or more, and form a chain across the cell, and so join their own images. A glass can relax for good when it's disturbed. So at low or limiting minima the defect was undone and the film relaxed, and any gain of over 0.05 eV was added back there, and at each minimum that is nearer to that film than to the first. That test can miss a gain, so a low site may still owe some of its depth to one. It can also find a gain that a form hadn't taken, which puts that form too high. At −1, H was also searched throughout the cell as a hydroxyl beside two electrons that metals trap, mostly by drawing two metals together as the O between them made way. That search was at (¼, ¼, ¼), and passed over any form whose undoing left the glass itself lower. Each such form has its own correction for images. It had no hops, so how fast it arises is unknown. Hops between those minima were then tried in rounds, the likeliest to carry the flow first, by nudged elastic bands or from guessed saddles, and each saddle was converged and relaxed down both sides. It gets the lesser of their gains, and lies no lower than either. A converged elastic band also joins its own ends, at its top, and a low one that failed to was run longer, with twice the images. A band can step over a narrow saddle or a gain, or pass through a minimum or a hop that spans the cell, and so may join its ends too low. The search paired only minima whose O lie within 3.5 Å in the perfect film, and tried at most two hops between two O. But the film can shift two O together, so a last stage also allowed pairs whose O lie further apart, and any hop that was guessed to be low. It tried those that were likely to lower the way across, in up to six rounds. The long-range barrier is the top of the lowest way that was found from a site to its own periodic image, over the cell's lowest site, without the zero-point energy. The diffusivity D is that of one defect in equilibrium on the whole periodic network, as the mean of three axes. The search aims at the lowest way in any direction, so D is often that of one channel, which repeats from cell to cell. Rates are from harmonic transition-state theory with quantum modes and no thermal expansion, times Skodje and Truhlar's tunnelling factor for a parabolic barrier. A prefactor is one saddle's rate divided by exp(−barrier/kT), so it includes the zero-point energy, which the barrier leaves out. Every method's rate has r²SCAN's prefactor, in which any other mode within 15 cm⁻¹ of zero counts as 15. The modes are the whole cell's, at the search's settings. A site's share of the time includes its vibrations' free energy, and a rate from the lowest site counts only for that site's share. Only the sites and saddles that matter most were converged at 540 eV, and have their own hybrids and modes. The rest keep the search's energies, moved as those moved on average, though a hybrid can reorder them by a few tenths of an eV. A linear fit of ours, of the hybrids' energies to interatomic distances, then picked any further minima of charge +1 that a hybrid might put under the lowest, and up to three of those were converged too. One was passed over if it lay in another relaxed film, or if its own or a neighbour's undoing showed a gain in r²SCAN, or by that fit one of over half its depth in a hybrid. No value is the fit's. It also picked saddles to converge, where their assumed heights made a hybrid's way across seem too low or too high. A step's free energy is never taken as lower than that of either end. Where unconverged minima more than halved D in that way, the weightiest were converged too. A missed hop would make D too low, and a missed deeper site too high. A real film also has rarer and deeper sites than one cell, and other defects that trap, so fewer defects should move more slowly there. A formation energy has the Fermi level at the same method's conduction edge, with the atoms at rest, counts O from ½O₂ and H from ½H₂, and has Kumagai and Oba's correction for a charge's images, as the mean over the cell's converged structures at that charge. The level is the Fermi level at which the lowest forms that were found at the two charges tie, wherever they lie in the cell. It's counted from that edge, so one in the gap is negative. D at the edge is for the Fermi level at the conduction edge, if the proton freely becomes the cell's lowest hydride or, where that was searched, its lowest hydroxyl beside two trapped electrons, which are assumed not to move. It counts H's own three modes in each. A hydride can in fact hop, which may raise it by several decades where the (+1/−1) level is in the gap, while a lower form at −1 would lower it. In, Ga and Zn count as bonded to O within 2.65, 2.35 and 2.5 Å, and to H within 2.45, 2.2 and 2.25. A bond to O is broken or made if it passes that by 0.15 Å on both sides.", "film's_making": "The film is modelled by 8 cubic, periodic and stoichiometric cells of 180 atoms, with no surface and no hydrogen of their own. A learned potential cooled each from a melt, at 10 K/ps from 1,900 to 700 K, at no pressure. r²SCAN relaxed the cells to zero pressure, though a cube keeps a shear stress of about 1 GPa, and aged them: it put a vacancy (neutral, and +2) or a proton at each O, or a hydride beside each metal atom, relaxed, undid that and relaxed again, and kept any form that was over 0.04 eV lower with no O–O or metal–metal bond. A wider search can still find lower ones. A sputtered or ALD film isn't made so, and its structure may differ.", "known_errors": "In six cells of different compositions, r²SCAN's search went on with more starts at every O and about 70% more hops, but within its limits on which minima it pairs. That moved the barrier by at most 0.04 eV (3%), and D at 300 °C by at most 0.4 of a decade. An anneal by a learned potential, of 32 ps at up to 900 K, then led to a deeper site in two, by 0.12 and 0.18 eV (9 and 15% of the barrier, and about a decade in D), or in all six, by up to 0.5, if changes that span the cell count. In 14 cells the lowest site and the two weightiest saddles were converged again in a cell eight times as large, in r²SCAN at the lower cutoff and with no new search. The heights of 27 saddles moved by 0.12 eV (root mean square; 9% of the mean barrier), and by up to 0.3, while 1 didn't converge. None of those cells was of lowered density. Some of a site's depth in a hybrid may be a gain of the film's that r²SCAN lacks. The remaining tests were of single hops in such films. At the full cutoff and with opposite finite differences, 12 hops' r²SCAN prefactors moved by 0.08 of a decade (root mean square; 20%), but the harmonic approximation itself wasn't tested. At the same structures, 31 r²SCAN barriers differed in VASP by 0.05 eV (root mean square; 6%). Against the RPA at the same structures, 36 barriers of defects with H were on average 12% lower in r²SCAN, and 7 to 8% in HSE06 and DD-PBE0, while HISS's scattered by 12%. For 24 of bare vacancies, the root mean square difference was 5% in HSE06 and DD-PBE0, 10% in r²SCAN and 14% in HISS.", "lab_check": "For H⁺ in crystalline In₂O₃, HSE06's diffusivity at 450 °C was 6 times the measured one, within our bar of 30 times, but its activation energy was 44% (0.21 eV) too high, which misses our bar of 25%. In amorphous InGaZnO₄, HSE06's diffusivity (a geometric mean of eight cells) was off from four measured ones by a factor of 12 (from the logarithms' root mean square), within the bar of 30, being about 12 times too low at 100 °C and 19 times too high at 400. Its activation energy was 54% (0.44 eV) over the slope through those four, which misses the bar of 25%, and the other methods' were 46 to 68% over. The search was widened after the first comparison, in which HSE06 had a factor of 14 and 61%. The four are from one study, by way of a later paper's figure, of films rich in H whose ratio we took to be 1:1:1, and don't lie on one line: deuterium's slope up to 200 °C is 0.89 eV, and H's from 300 °C is 1.29. In crystalline ZnO, where we set no bar as measured slopes disagree, HSE06's diffusivity at 300 °C was about 85 times two measured ones, which traps may lower. Models of films' anneals and transistors' drift that were built on like calculations have missed their tests against measurements.", "cell": {"name": "cell 7", "atoms": "In54 Ga18 O108", "side_Å": 13.26, "film's_density_g/cm³": 6.51, "defects_per_cm³": "4e+20"}, "search": "480 relaxations and 372 tried hops (12 of them in the last stage) gave 321 minima and 308 saddles that were kept. Of those, 6 sites and 14 tops were converged at 540 eV and kept, which in r²SCAN at 300 °C have 98% of the defect's time and 56% of the resistance. The main ones are given.", "lowest_sites": [{"site": "O 128 (In3Ga)", "hydrogen": [{"nearest_O_Å": 0.979, "next_O_Å": 2.04, "between_those_O_Å": 2.96, "nearest_O's_metals": "In at 2.21 Å (6 O), In at 2.22 Å (5 O)", "Bader_charge_e": 0.6}], "film's_change": {"furthest_move": "O by 0.85 Å", "move_over_0.5_Å": "1 O and 1 In", "bonds_broken": "1 In–O and 1 Ga–O", "bonds_made": "1 In–O"}, "over_the_lowest_eV": {"r²SCAN": 0.0, "HSE06": 0.0, "DD-PBE0": 0.0, "HISS": 0.01, "HSE06, relaxed": 0.0}, "share_of_the_defect's_time_in_r²SCAN": {"100 °C": "50%", "400 °C": "36%"}}, {"site": "O 154 (In4)", "hydrogen": [{"nearest_O_Å": 1.005, "next_O_Å": 1.6, "between_those_O_Å": 2.6, "nearest_O's_metals": "In at 2.24 Å (6 O), In at 2.28 Å (5 O), In at 2.33 Å (6 O)", "Bader_charge_e": 0.62}], "film's_change": {"furthest_move": "O by 0.59 Å", "move_over_0.5_Å": "1 O", "bonds_broken": "2 In–O", "bonds_made": "1 In–O"}, "over_the_lowest_eV": {"r²SCAN": 0.05, "HSE06": 0.03, "DD-PBE0": 0.03, "HISS": 0.0, "HSE06, relaxed": 0.03}, "share_of_the_defect's_time_in_r²SCAN": {"100 °C": "6%", "400 °C": "7%"}}], "lowest_way_across_in_r²SCAN": {"steps": 20, "sites": "O 107 (In3), O 74 (In2Ga), O 72 (In4), O 81 (In3), O 125 (In3Ga), O 116 (In4), O 117 (In3), O 94 (InGa2), O 175 (InGa2), O 89 (InGa2), O 107 (In3)"}, "limiting_steps": [{"step": "the proton moves to another O", "top": "a saddle", "sites": ["In2Ga", "In2Ga"], "H_moves_Å": 1.4, "film's_change": {"furthest_move": "O by 0.48 Å"}, "hydrogen": [{"nearest_O_Å": 1.217, "next_O_Å": 1.3, "between_those_O_Å": 2.43, "nearest_O's_metals": "Ga at 1.98 Å (4 O), In at 2.17 Å (6 O), In at 2.27 Å (5 O)", "Bader_charge_e": 0.61}], "atoms_within_3.5_Å_of_the_moving_H_xyz": "H 0.00 0.00 0.00; O -1.21 0.04 -0.13; O 1.13 0.62 0.13; In -0.72 1.94 0.79; O 0.64 -1.08 -2.04; O 0.48 0.46 2.54; In 2.12 0.25 -1.64; In -1.23 -0.31 -2.38; Ga 2.20 0.22 1.69; O 0.35 -2.31 1.59; Ga -2.65 -1.12 0.57; Ga -0.46 -1.12 2.71; O -0.01 3.26 -0.69; O -2.10 -2.67 -0.25; O 2.98 -1.42 0.97; O -2.28 -1.11 2.37", "imaginary_wavenumber_cm⁻¹": 1216, "over_the_lowest_site_eV": {"r²SCAN": 1.3, "HSE06": 1.4, "DD-PBE0": 1.41, "HISS": 1.57, "HSE06, relaxed": 1.4}, "prefactor_from_r²SCAN's_lowest_site_THz": {"100 °C": 16000.0, "200 °C": 4200.0, "300 °C": 2100.0, "400 °C": 1300.0}, "share_of_the_network's_resistance_in_r²SCAN": {"100 °C": "40%", "400 °C": "19%"}}, {"step": "the proton moves to another O", "top": "a saddle", "sites": ["In4", "In3"], "H_moves_Å": 3.43, "film's_change": {"furthest_move": "In by 0.53 Å", "move_over_0.5_Å": "1 In", "bonds_broken": "1 In–O", "bonds_made": "1 In–O"}, "hydrogen": [{"nearest_O_Å": 1.191, "next_O_Å": 1.21, "between_those_O_Å": 2.39, "nearest_O's_metals": "In at 2.09 Å (5 O), In at 2.15 Å (6 O), In at 2.55 Å (6 O)", "Bader_charge_e": 0.59}], "atoms_within_3.5_Å_of_the_moving_H_xyz": "H 0.00 0.00 0.00; O 0.84 -0.84 -0.07; O -0.93 0.76 -0.13; In 0.56 0.99 -1.82; In -0.45 -1.67 1.35; In -0.04 2.26 1.35; O -0.21 0.24 2.62; O 1.34 2.25 -0.43; In -2.49 -0.20 -1.21; O -1.12 0.04 -2.87; In 2.87 -1.46 0.29; O -2.35 -1.43 2.09", "imaginary_wavenumber_cm⁻¹": 686, "over_the_lowest_site_eV": {"r²SCAN": 1.18, "HSE06": 1.18, "DD-PBE0": 1.19, "HISS": 1.25, "HSE06, relaxed": 1.17}, "prefactor_from_r²SCAN's_lowest_site_THz": {"100 °C": 330.0, "200 °C": 150.0, "300 °C": 90.0, "400 °C": 64.0}, "share_of_the_network's_resistance_in_r²SCAN": {"100 °C": "12%", "400 °C": "12%"}}, {"step": "the proton moves to another O", "top": "a saddle", "sites": ["In4", "In4"], "H_moves_Å": 1.66, "film's_change": {"furthest_move": "In by 0.77 Å", "move_over_0.5_Å": "1 In", "bonds_broken": "3 In–O", "bonds_made": "2 In–O"}, "hydrogen": [{"nearest_O_Å": 1.17, "next_O_Å": 1.3, "between_those_O_Å": 2.46, "nearest_O's_metals": "In at 2.12 Å (5 O), In at 2.17 Å (6 O), In at 2.34 Å (6 O)", "Bader_charge_e": 0.6}], "atoms_within_3.5_Å_of_the_moving_H_xyz": "H 0.00 0.00 0.00; O 0.45 -1.08 -0.02; O -0.31 1.26 0.10; In 1.00 1.45 -1.60; In -1.30 -1.84 1.00; In 2.48 -0.69 0.47; In 0.03 1.47 2.19; O -2.75 -0.10 -0.14; O -1.25 -0.26 2.51; O 2.75 0.94 -0.71; O 1.91 0.53 2.24; O -0.41 -0.80 -2.86; In 0.21 -2.67 -1.72; In -2.55 1.87 -0.87; O -0.87 2.23 -2.27; O -1.63 -2.83 -0.73", "imaginary_wavenumber_cm⁻¹": 745, "over_the_lowest_site_eV": {"r²SCAN": 1.16, "HSE06": 1.22, "DD-PBE0": 1.23, "HISS": 1.37, "HSE06, relaxed": 1.18}, "prefactor_from_r²SCAN's_lowest_site_THz": {"100 °C": 1500.0, "200 °C": 720.0, "300 °C": 450.0, "400 °C": 320.0}, "share_of_the_network's_resistance_in_r²SCAN": {"100 °C": "5%", "400 °C": "6%"}}, {"step": "the proton turns on its O", "top": "a saddle", "sites": ["InGa2"], "H_moves_Å": 1.75, "film's_change": {"furthest_move": "In by 1.53 Å", "move_over_0.5_Å": "1 In, 2 O and 1 Ga", "bonds_broken": "3 In–O and 1 Ga–O", "bonds_made": "3 In–O and 1 Ga–O"}, "hydrogen": [{"nearest_O_Å": 0.973, "next_O_Å": 1.92, "between_those_O_Å": 2.59, "nearest_O's_metals": "Ga at 1.86 Å (4 O), Ga at 1.93 Å (5 O)", "Bader_charge_e": 0.62}], "atoms_within_3.5_Å_of_the_moving_H_xyz": "H 0.00 0.00 0.00; O -0.03 -0.97 -0.03; O -1.15 1.06 1.12; Ga -1.81 -1.47 -0.25; In 0.02 0.05 2.50; Ga 1.36 -2.26 0.33; O 1.46 2.52 -0.27; O 1.31 -1.49 2.23; O -0.72 2.15 -2.07; O -2.67 -0.48 -1.48; In -1.76 2.61 -0.33; O 1.59 0.47 -2.71; Ga 1.11 2.16 -2.06; O 1.53 -2.24 -1.69; O -2.82 -1.35 1.27", "imaginary_wavenumber_cm⁻¹": 154, "over_the_lowest_site_eV": {"r²SCAN": 1.22, "HSE06": 1.16, "DD-PBE0": 1.16, "HISS": 1.14, "HSE06, relaxed": 1.15}, "prefactor_from_r²SCAN's_lowest_site_THz": {"100 °C": 16.0, "200 °C": 16.0, "300 °C": 15.0, "400 °C": 15.0}, "share_of_the_network's_resistance_in_r²SCAN": {"100 °C": "3%", "400 °C": "5%"}, "sets_the_barrier_in": ["r²SCAN"]}, {"step": "the proton turns on its O", "top": "a saddle", "sites": ["In3"], "H_moves_Å": 2.57, "film's_change": {"furthest_move": "O by 0.63 Å", "move_over_0.5_Å": "1 O"}, "hydrogen": [{"nearest_O_Å": 0.974, "next_O_Å": 1.78, "between_those_O_Å": 2.69, "nearest_O's_metals": "In at 2.14 Å (6 O), In at 2.17 Å (5 O), In at 2.52 Å (5 O)", "Bader_charge_e": 0.6}], "atoms_within_3.5_Å_of_the_moving_H_xyz": "H 0.00 0.00 0.00; O -0.57 -0.18 0.77; O 0.25 0.31 -1.74; In -1.56 1.15 -1.13; O 1.30 -1.98 -0.11; Ga 1.85 -0.63 -1.39; In 0.70 -1.54 1.89; O 1.22 2.69 0.07; In -2.14 0.47 2.07; O 3.14 0.30 -0.44; O -2.14 2.33 0.55; O -0.59 1.58 2.93", "imaginary_wavenumber_cm⁻¹": 440, "over_the_lowest_site_eV": {"r²SCAN": 1.21, "HSE06": 1.24, "DD-PBE0": 1.24, "HISS": 1.28, "HSE06, relaxed": 1.25}, "prefactor_from_r²SCAN's_lowest_site_THz": {"100 °C": 520.0, "200 °C": 430.0, "300 °C": 390.0, "400 °C": 370.0}, "share_of_the_network's_resistance_in_r²SCAN": {"100 °C": "0%", "400 °C": "1%"}, "sets_the_barrier_in": ["HSE06", "DD-PBE0", "HSE06, relaxed"]}, {"step": "the proton moves to another O, with its O–H bond whole at the top", "top": "a saddle", "sites": ["InGa2", "InGa2"], "H_moves_Å": 2.34, "film's_change": {"furthest_move": "O by 0.45 Å", "bonds_broken": "1 Ga–O"}, "hydrogen": [{"nearest_O_Å": 1.01, "next_O_Å": 1.59, "between_those_O_Å": 2.45, "nearest_O's_metals": "Ga at 1.84 Å (4 O), Ga at 1.91 Å (5 O)", "Bader_charge_e": 0.63}], "atoms_within_3.5_Å_of_the_moving_H_xyz": "H 0.00 0.00 0.00; O 0.32 0.80 0.52; O -1.32 -0.85 -0.25; Ga -1.44 1.34 0.61; Ga 1.87 -0.12 1.16; O 2.10 -0.12 -0.90; O 1.44 -1.87 1.32; In -1.03 -1.39 -2.20; O -2.32 1.79 -0.88; Ga 2.28 -1.78 -1.58; O 0.69 -2.78 -1.65; O -2.54 0.91 1.98; Ga -2.51 -2.26 0.29; O 1.70 0.94 2.82; O -0.91 3.04 1.44", "imaginary_wavenumber_cm⁻¹": 194, "over_the_lowest_site_eV": {"r²SCAN": 1.38, "HSE06": 1.27, "DD-PBE0": 1.27, "HISS": 1.21, "HSE06, relaxed": 1.28}, "prefactor_from_r²SCAN's_lowest_site_THz": {"100 °C": 14.0, "200 °C": 14.0, "300 °C": 13.0, "400 °C": 13.0}, "share_of_the_network's_resistance_in_r²SCAN": {"100 °C": "0%", "400 °C": "0%"}, "sets_the_barrier_in": ["HISS"]}], "long-range_barrier_eV": {"r²SCAN": 1.22, "HSE06": 1.24, "DD-PBE0": 1.24, "HISS": 1.21, "HSE06, relaxed": 1.25}, "its_range_across_methods": {"eV": 0.04, "percent_of_their_mean": 3}, "that_barrier_plus_the_lowest_site's_formation_energy_eV": {"r²SCAN": -0.17, "HSE06": -0.04, "DD-PBE0": 0.28, "HISS": 0.25, "HSE06, relaxed": 0.0}, "level_(+1/−1)_between_the_lowest_forms,_with_H⁻_alone_at_−1,_from_the_conduction_edge_eV": {"r²SCAN": 1.28, "HSE06": 1.16, "DD-PBE0": 0.84, "HISS": 0.78, "HSE06, relaxed": 1.12}, "that_level_with_the_lower_of_H⁻_and_a_hydroxyl_beside_two_trapped_electrons_eV": {"r²SCAN": 0.95, "HSE06": 0.91, "DD-PBE0": 0.59, "HISS": 0.55, "HSE06, relaxed": 0.78}, "methods_agree_on_that_one's_sign": true, "note_on_it": "In r²SCAN it rests on a shallow trap, whose electrons the band may take in a larger cell.", "diffusivity": {"100 °C": {"log10_of_D_in_cm²/s": {"r²SCAN": -16.3, "HSE06": -16.8, "DD-PBE0": -16.9, "HISS": -17.4, "HSE06, relaxed": -16.7}, "range_in_decades": 1.2, "log10_of_D_at_the_edge": "the same", "proton's_over_deuteron's_in_r²SCAN": 3.0}, "200 °C": {"log10_of_D_in_cm²/s": {"r²SCAN": -13.1, "HSE06": -13.5, "DD-PBE0": -13.5, "HISS": -14.0, "HSE06, relaxed": -13.4}, "range_in_decades": 0.9, "log10_of_D_at_the_edge": "the same", "proton's_over_deuteron's_in_r²SCAN": 2.0}, "300 °C": {"log10_of_D_in_cm²/s": {"r²SCAN": -11.0, "HSE06": -11.3, "DD-PBE0": -11.3, "HISS": -11.8, "HSE06, relaxed": -11.2}, "range_in_decades": 0.8, "log10_of_D_at_the_edge": "the same", "proton's_over_deuteron's_in_r²SCAN": 1.7}, "400 °C": {"log10_of_D_in_cm²/s": {"r²SCAN": -9.6, "HSE06": -9.8, "DD-PBE0": -9.8, "HISS": -10.3, "HSE06, relaxed": -9.7}, "range_in_decades": 0.7, "log10_of_D_at_the_edge": "the same", "proton's_over_deuteron's_in_r²SCAN": 1.5}}, "Arrhenius_fit_of_D": {"activation_energy_eV": {"r²SCAN": 1.11, "HSE06": 1.17, "DD-PBE0": 1.18, "HISS": 1.19, "HSE06, relaxed": 1.17}, "log10_of_D0_in_cm²/s": {"r²SCAN": -1.3, "HSE06": -1.0, "DD-PBE0": -1.0, "HISS": -1.4, "HSE06, relaxed": -1.0}}, "notes": ["The defect was undone at 64 minima of charge +1, and the film gained under 0.05 eV at each."], "run_times": ["rough r²SCAN relaxations of a search, in our DFT code, 15 runs (180 atoms): 24 to 144 s each on 8 vCPUs (AMD EPYC, Intel Xeon).", "rough r²SCAN searches for saddles, from guesses or nudged elastic bands, with their descents, in our DFT code, 120 runs (181 atoms): 25 to 168 s each on one H200.", "rough r²SCAN relaxations of a search, in our DFT code, 55 runs (180 atoms): 7 to 20 s each on one H200.", "rough r²SCAN searches for saddles, from guesses or nudged elastic bands, with their descents, in our DFT code, 12 runs (181 atoms): 74 to 883 s each on 8 vCPUs (AMD EPYC, Intel Xeon).", "r²SCAN relaxation and single point, in our DFT code, 6 runs (181 atoms): 12 to 23 s each on one H200.", "single points in HSE06, DD-PBE0, HISS, with the search for lower states, in our DFT code, 17 runs (181 atoms): 40 to 62 s each on one H200.", "HSE06 relaxation and single point, in our DFT code, 6 runs (181 atoms): 21 to 29 s each on one H200.", "the whole cell's rough r²SCAN force constants, by finite differences, in our DFT code, 17 runs (181 atoms): 137 to 197 s each on one H200.", "r²SCAN saddle search and single point, in our DFT code, 11 runs (181 atoms): 13 to 23 s each on one H200.", "HSE06 saddle search and single point, in our DFT code, 11 runs (181 atoms): 31 to 47 s each on one H200.", "the molecule H₂ in each method, in our DFT code (2 atoms): 44 s on one H200.", "r²SCAN saddle search and single point, in our DFT code, 3 runs (181 atoms): 249 to 413 s each on 8 vCPUs (AMD EPYC, Intel Xeon).", "single points in HSE06, DD-PBE0, HISS, with the search for lower states, in our DFT code, 3 runs (181 atoms): 42 to 45 s each on one H100.", "HSE06 saddle search and single point, in our DFT code, 3 runs (181 atoms): 34 to 56 s each on one H100.", "the whole cell's rough r²SCAN force constants, by finite differences, in our DFT code, 3 runs (181 atoms): 160 to 167 s each on one H100."]}